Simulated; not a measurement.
{"formula": "PaSc3Tc3", "space_group": "R3m", "property": "optical response and colour of a metal", "method": {"name": "r²SCAN", "program": "dft", "known_error": "In our tests on 21 metals, its reflectance near 633 nm missed the measured one by 4 percentage points in the median, but by 19 to 28 in copper, TiN and AuAl₂, and in an earlier test by 38 in VN."}, "notes": ["The spectrum is that of independent particles, without local fields or spin–orbit coupling. The free electrons' damping isn't calculated, but taken as 0.1 eV. The transitions between bands are smeared by 0.1 eV, and their lifetimes, which would smooth peaks and dips, are left out.", "A reflectance is a flat surface's at normal incidence, and the colour is that of its mirror reflection in daylight. They and ε are means over polarisations. The film is free-standing and has that mean ε, and the sunlight is AM1.5G. The sphere is far smaller than the wavelength, and a value for a range is a mean over photon energy.", "Correlation, which makes the electrons of a narrow f band heavier, is left out, so the real plasma energies are probably lower. r²SCAN misplaces the f levels of Pa, so the transitions from or to them are unreliable.", "The lowest plasmon is taken as the first energy at which ε₁ rises through zero with an ε₂ under 2, or under 5 if that zero is sharp. The strongest peak of energy loss can lie far higher. Over 8 eV ε₁ often grazes zero, so the plasmon can be many eV wide, and another zero could have counted. Its energy hasn't been tested against measurement.", "The remaining notes are on the crystal's structure and ground state.", "Few compounds of Pa have been made, so a missing competing phase is likelier than usual.", "DFT can miss strong correlation in the 5f bands of protactinium, so the real states at the Fermi level may be quite different."], "values": {"unscreened_plasma_energy_of_free_electrons_eV": 3.4, "least_unscreened_plasma_energy_over_polarisations_eV": 3.24, "polarisation_of_plasmon_and_onset": "none, as they are those of the mean ε", "lowest_plasmon_eV": 13.56, "interband_onset_eV": null, "reflectance_percent": {"450 nm": 56, "550 nm": 55, "633 nm": 56, "650 nm": 56}, "permittivity_at_633_nm": {"ε1": 11, "ε2": 30}, "interband_ε2": {"0.5 eV": 51, "0.75 eV": 21, "1 eV": 22, "1.25 eV": 24, "1.5 eV": 29, "2 eV": 30, "3 eV": 23, "5 eV": 11}, "colour_CIELAB": {"L*": 79, "a*": 0, "b*": 0, "C*": 0}, "sunlight_absorbed_by_an_opaque_piece_percent": 44, "daylight_through_a_10_nm_film_percent": 15, "width_of_hyperbolic_range_eV": 0.0, "absorption_of_a_small_sphere_in_water_um2_per_um3": {"400 to 700 nm": 9.2, "700 to 1350 nm": 3.6}, "mean_interband_ε2_from_800_to_2500_nm": 26}, "structure": {"cell": {"a": 9.084, "c": 5.642}, "sites": [["Pa", "3a", 0, 0, 0], ["Sc", "9b", 0.138, 0.862, 0.4689], ["Tc", "9b", 0.1548, 0.8452, 0.9542]], "relaxed_in": "r²SCAN", "starting_structure": "a guess, made by putting other elements into another crystal's structure, and relaxing or resizing it with learned potentials"}, "ground_state": {"method": "r²SCAN", "program": "dft", "energy_above_hull_meV_per_atom": 0, "magnetic_order": "none"}, "notes_on_the_results": {"notes": ["The free electrons' plasma energy is 3.40 eV (3.5 across c and 3.2 along c). The mean ε₁ first rises through zero at 0.78 eV, but with an ε₂ of 22 that is too damped to count as a plasmon. The lowest zero that is sharp, or has little loss, is the plasmon at 13.56 eV.", "Up to 8 eV, the mean ε₂ of the transitions between bands has a local peak of 30 at 2.0 eV. It is already over 1 at 0.3 eV, the lowest energy that is looked at, so no onset is given. A clear window, in which it stays under 1 just above the plasmon, is looked for only where the plasmon lies under 5 eV.", "At 633 nm, depending on the polarisation, it reflects 57% across c and 53% along c, a contrast of 4 points.", "The absorption of a small sphere of it in water has no strong, clear peak between 0.5 and 5 eV, but rises to 47 μm² per μm³ by 5 eV. The sphere's plasmon needs ε₁ near −3.5 and a small ε₂.", "From 3.00 eV to 3.68 eV, ε₁ is negative for one polarisation and positive for another, and that is the widest of several such stretches. But to count as hyperbolic it has to be larger in size than ε₂ in both, and no such range is 0.05 eV wide. Within that stretch it comes nearest at 3.32 eV, where ε is −1.3 + 23i across c and 1.1 + 19i along c."]}, "run_times": {"this_property": ["r²SCAN single point with independent-particle optics (7 atoms, 8×8×8 k-mesh, 129 bands, k·p interpolation between the k-points): 3.1 min on 4 vCPUs (AMD EPYC)."]}}